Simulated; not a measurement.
{"formula": "Fr2CuScCl6", "space_group": "Fm-3m", "property": "refractive index and optical absorption", "method": {"name": "r²SCAN+rVV10 by independent particles, moved to HSE06's gap, without excitons, local fields, phonons or spin–orbit coupling", "program": "dft", "known_error": "In our tests on 54 crystals with direct gaps over 1.2 eV, it missed the refractive index measured below the gap by 3% on average, while Abbe numbers were about a quarter too high, and absorption near the edge was often only half the measured."}, "notes": ["The onsets share the error of HSE06's gap. In our tests on 80 compounds of Cu or Ag, HSE06 missed the measured gap by 0.35 eV on average, and was usually too narrow.", "The remaining notes are on the crystal's structure and ground state.", "Nearly all the compounds of Fr from which the hull is built are copies of like elements' compounds, so a missing competing phase is likelier than usual.", "r²SCAN binds monovalent Cu in halides too weakly against divalent Cu and the metal, by 0.3 to 0.5 eV for each Cu atom in our tests against measurement. So it makes the real CuCl, CuBr and CuI unstable, and halides with less Cu too stable.", "r²SCAN+rVV10 puts Cu's and Ag's filled d levels too high, so such a compound's gap is typically 1 to 2 eV too narrow, and can close."], "structure": {"cell": {"a": 10.168}, "sites": [["Fr", "8c", 0.25, 0.25, 0.25], ["Cu", "4a", 0, 0, 0], ["Sc", "4b", 0.5, 0.5, 0.5], ["Cl", "24e", 0.2528, 0, 0]], "relaxed_in": "r²SCAN+rVV10", "starting_structure": "a guess, made by putting other elements into another crystal's structure, with its cell estimated from like compounds, by learned potentials and a fit to DFT's volumes"}, "values": {"refractive_index_at_long_wavelengths": 1.87, "electronic_permittivity": 3.51, "refractive_index_at_589_nm": 1.92, "abbe_number": 26, "onset_of_direct_absorption_at_1_per_μm_eV": 3.83, "onset_above_band_gap_eV": 0.06, "onset_of_direct_absorption_at_10_per_μm_eV": 4.36, "direct_absorption_at_589_nm_per_μm": 0, "efficiency_of_an_ideal_solar_cell_0.5_μm_thick_by_direct_absorption_percent": 0.2}, "ground_state": {"method": "r²SCAN+rVV10", "program": "dft", "energy_above_hull_meV_per_atom": 32, "magnetic_order": "none"}, "notes_on_the_results": {"notes": ["Every transition is moved up by 1.71 eV, which makes the least direct gap 3.83 eV, as in HSE06. The band gap in HSE06 is 3.77 eV, and without phonons nothing is absorbed between the two.", "The transition across r²SCAN+rVV10's least direct gap, at L, is weak: its Kane energy 2|p|²/m is 0.05 eV, as a mean over polarisations. That is summed over the 2 transitions within about 0.03 eV of the lowest. The first transition at that point whose mean Kane energy is 1 eV or more lies 1.29 eV higher.", "Up to 11 eV, the mean ε₂, smoothed by 0.1 eV, has 5 peaks, of which the lowest in energy and the most prominent are 3.0 at 4.4 eV, 2.4 at 5.3 eV, 3.5 at 6.8 eV and 2.4 at 8.7 eV."]}, "run_times": {"this_property": ["HSE06 single point (10 atoms, 4×4×4 k-mesh): 14 s on 16 vCPUs (Intel Xeon).", "r²SCAN+rVV10 single point with independent-particle optics, 2 runs (10 atoms, 4×4×4 k-mesh): 38 s (1 k-point for the optics, 24 empty bands) and 2.5 min (53 empty bands, k·p interpolation between the k-points) on 4 vCPUs (Intel Xeon).", "Together these used 16 vCPU-minutes."]}}